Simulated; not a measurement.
{"formula": "CaRhF6", "space_group": "R-3", "property": "surface energy and band edges", "of": {"face": "(0 1 -1 2)", "termination": "F, with 2 F at 1.18 Å beneath it as cut"}, "method": {"name": "r²SCAN on a slab", "program": "dft"}, "notes": ["Those differ slightly, which adds to the error of any difference between the runs, and can by itself fail a check.", "The cut breaks 6.6 Ca–F (2.26 Å) bonds per nm², for the two new faces together.", "The slab is bare and stoichiometric. A learned potential (PET-OMat) chose its cut and starting positions, from which r²SCAN relaxed it.", "The remaining notes are on the crystal's structure and ground state.", "r²SCAN can choose the wrong magnetic order, or give one to a crystal that really has none."], "caution": "Some of these results are doubtful; see the notes after them.", "structure": {"cell": {"a": 5.248, "c": 14.638}, "sites": [["Ca", "3a", 0, 0, 0], ["Rh", "3b", 0, 0, 0.5], ["F", "18f", -0.0038, 0.2933, 0.4232]], "relaxed_in": "r²SCAN", "starting_structure": "a calculated one from the Materials Project", "slab": {"atoms": 24, "thickness_A": 11.6, "surface_cell": {"a": 5.25, "b": 5.74, "gamma": 90.0}}}, "values": {"surface_energy_J_per_m2": null, "ionisation_energy_eV": null, "electron_affinity_eV": null}, "ground_state": {"method": "r²SCAN", "program": "dft", "energy_above_hull_meV_per_atom": 0, "magnetic_order": "ferromagnetic", "kind_of_order_is_decided_in_this_method": false}, "notes_on_the_results": {"notes": ["More than 3.5 Å below the face, neighbouring atoms move 0.6 Å against each other as the slab relaxes, so it may no longer be a piece of this crystal. So its figures are unreliable, and none is given as a value.", "The remaining notes are on the crystal's structure and ground state.", "Learned potentials relaxed some other structures of this formula and put them higher, and DFT didn't calculate them, so one may still be lower.", "The magnetic order is undecided, since the lowest states are too close to rank with confidence.", "The gap depends on the order: in r²SCAN and on the same k-points, another state, with opposed spins and no net moment, has a gap that is 0.12 eV wider.", "Without a U, the gap in r²SCAN of a compound with moments on an open d shell can be several times too narrow.", "The ground state leaves out spin–orbit coupling, which is strong on Rh, and can change or remove the moments, and with them the order and any gap."], "on_the_method": {"known_error": "None applies, since it gives no value."}}, "run_times": {"this_property": ["The learned potential PET-OMat, first guess at the structure, which DFT may not use (8 atoms): 9 s on 4 vCPUs (AMD EPYC).", "The learned potential PET-OMat, screening and relaxations of candidate slabs, 3 runs (at most 96 atoms): from 93 s (1 face) to 13 min (14 faces) on 16 vCPUs, summing to 17 min.", "r²SCAN relaxation in a fixed cell, 9 runs (spin-polarised, cell with vacuum): from 37 s (24 atoms, 20 k-points, 7 steps) to 6.4 min (48 atoms, 15 k-points, 15 steps) on 16 vCPUs (AMD EPYC), summing to 20 min.", "r²SCAN single point, 14 runs (spin-polarised): from 21 s (24 atoms, 36 k-points, cell with vacuum) to 15 min (40 atoms, 110 k-points, cell with vacuum) on 16 vCPUs (AMD EPYC), summing to 39 min.", "r²SCAN single point, 3 runs (spin-polarised): from 24 s (8 atoms, 252 k-points) to 41 s (24 atoms, 16 k-points, cell with vacuum) on 4 vCPUs (AMD EPYC), summing to 91 s.", "r²SCAN single point (40 atoms, 36 k-points, spin-polarised, cell with vacuum): 10 min on 16 vCPUs (AMD EPYC).", "r²SCAN relaxation in a fixed cell (24 atoms, 25 k-points, spin-polarised, cell with vacuum, 6 steps): 4.1 min on 16 vCPUs (AMD EPYC).", "r²SCAN single point with band energies (40 atoms, 121 k-points, bands at 14 k-points, spin-polarised, cell with vacuum): 3.6 min on 16 vCPUs (AMD EPYC).", "r²SCAN single point with band energies, 2 runs (8 atoms, bands at 1 k-point, spin-polarised): 10 s (4×4×4 k-mesh) and 14 s (196 k-points) on 4 vCPUs (AMD EPYC).", "HSE06 single point (8 atoms, 4×4×4 k-mesh, spin-polarised): 13 s on 16 vCPUs (AMD EPYC).", "HSE06 single point (24 atoms, 16 k-points, spin-polarised, cell with vacuum): 21 min on 16 vCPUs (AMD EPYC).", "Together these used 31 vCPU-hours.", "These runs were for 5 cuts of its faces together."]}}